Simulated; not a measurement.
{"formula": "Mg3Ir3Si8", "space_group": "F-43m", "property": "optical response and colour of a metal", "method": {"name": "r²SCAN", "program": "dft", "known_error": "In our tests on 21 metals, its reflectance near 633 nm missed the measured one by 4 percentage points in the median, but by 19 to 28 in copper, TiN and AuAl₂, and in an earlier test by 38 in VN."}, "notes": ["The spectrum is that of independent particles, without local fields or spin–orbit coupling. The free electrons' damping isn't calculated, but taken as 0.1 eV. The transitions between bands are smeared by 0.1 eV, and their lifetimes, which would smooth peaks and dips, are left out.", "A reflectance is a flat surface's at normal incidence, and the colour is that of its mirror reflection in daylight. They and ε are means over polarisations. The film is free-standing and has that mean ε, and the sunlight is AM1.5G. The sphere is far smaller than the wavelength, and a value for a range is a mean over photon energy. The dip is the lowest clear local minimum from 390 to 750 nm, and its place is only rough.", "The lowest plasmon is taken as the first energy at which ε₁ rises through zero with an ε₂ under 2, or under 5 if that zero is sharp. The strongest peak of energy loss can lie far higher. Over 8 eV ε₁ often grazes zero, so the plasmon can be many eV wide, and another zero could have counted. Its energy hasn't been tested against measurement."], "values": {"unscreened_plasma_energy_of_free_electrons_eV": 2.16, "lowest_plasmon_eV": 19.46, "interband_onset_eV": null, "reflectance_percent": {"450 nm": 40, "550 nm": 43, "633 nm": 50, "650 nm": 50}, "permittivity_at_633_nm": {"ε1": 5.3, "ε2": 20}, "dip_in_reflectance": {"wavelength_nm": 510, "reflectance_percent": 36}, "interband_ε2": {"0.5 eV": 37, "0.75 eV": 14, "1 eV": 7.5, "1.25 eV": 22, "1.5 eV": 20, "2 eV": 20, "3 eV": 14, "5 eV": 12}, "colour_CIELAB": {"L*": 72, "a*": 8, "b*": 6, "C*": 10}, "sunlight_absorbed_by_an_opaque_piece_percent": 53, "daylight_through_a_10_nm_film_percent": 32, "absorption_of_a_small_sphere_in_water_um2_per_um3": {"400 to 700 nm": 12, "700 to 1350 nm": 3.9}, "mean_interband_ε2_from_800_to_2500_nm": 17}, "structure": {"cell": {"a": 12.202}, "sites": [["Mg", "4a", 0, 0, 0], ["Mg", "4c", 0.25, 0.25, 0.25], ["Mg", "16e", 0.6495, 0.6495, 0.6495], ["Ir", "24f", 0.2552, 0, 0], ["Si", "16e", 0.4265, 0.4265, 0.4265], ["Si", "48h", 0.18, 0.18, 0.0302]], "relaxed_in": "r²SCAN", "starting_structure": "a calculated one from the Materials Project"}, "ground_state": {"method": "r²SCAN", "program": "dft", "energy_above_hull_meV_per_atom": 3, "magnetic_order": "none"}, "notes_on_the_results": {"notes": ["The DFT code found the electrons' ground state again for the spectrum, with its own PAW datasets, at the structure that an earlier build had relaxed. The spectrum's ε₁ includes, at each photon energy, the part from the empty bands above those that are summed, and from the atoms' cores where their datasets allow that.", "The mean ε₁ first rises through zero at 0.81 eV, but with an ε₂ of 12 that is too damped to count as a plasmon. The lowest zero that is sharp, or has little loss, is the plasmon at 19.46 eV.", "Up to 8 eV, the mean ε₂ of the transitions between bands has local peaks of 24 at 1.7 eV and 17 at 4.0 eV. It is already over 1 at 0.3 eV, the lowest energy that is looked at, so no onset is given. A clear window, in which it stays under 1 just above the plasmon, is looked for only where the plasmon lies under 5 eV.", "Between 0.5 and 5 eV, a small sphere of it in water absorbs with its most prominent peak at 2.28 eV, where its cross-section for each volume is 17 μm² per μm³ and ε is 2.4 + 11i. By 5 eV that cross-section has risen further, to 41. The sphere's plasmon needs ε₁ near −3.5 and a small ε₂.", "The remaining notes are on the crystal's structure and ground state.", "The ground state's Fermi level lies about 0.4 eV below a gap of about 0.5 eV, with 2 holes between them for every 28 atoms."]}, "run_times": {"this_property": ["r²SCAN single point with independent-particle optics (28 atoms, 5×5×5 k-mesh, 166 empty bands, k·p interpolation between the k-points): 24 s on 16 vCPUs (Intel Xeon)."]}}